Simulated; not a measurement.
{"formula": "BiIrS", "space_group": "P2_13", "property": "Raman spectrum", "method": {"name": "harmonic modes at Γ, from force constants, Born charges and Raman tensors by perturbation theory in r²SCAN, with Placzek's formula for a powder's areas at 532 nm and 300 K, off resonance", "program": "The DFT code, with our own scripts for the modes, their symmetries and their areas", "known_error": "In our tests on 40 insulators, half of 110 measured Raman lines were met within 1.4%, and nine in ten within 7%; the line of largest area was the one that is measured strongest in 8 of 10 crystals (whose spectra we took from memory), and no efficiency was set against a measured one."}, "notes": ["Strongest means of largest area. Widths aren't calculated, and a narrow line may stand taller.", "Only a few kinds of bond are examined in naming a mode's motion, so it may also stretch others.", "Polar modes are given at their transverse frequencies, with only the Raman area that is scattered within about 15 cm⁻¹ of those. Their longitudinal and oblique waves scatter at other frequencies, and are left out of the lines, the total and the shares.", "The vibrations are calculated without spin–orbit coupling, which can shift them with such heavy atoms.", "The remaining notes are on the crystal's structure and ground state.", "Without spin–orbit coupling, the gap in r²SCAN of a compound of Pb, Bi or Po can be far wider than the real one, as it is in PbTe and Bi₂Te₃.", "With spin–orbit coupling a gap in r²SCAN is usually too narrow, so it needn't be nearer the real one than the gap without."], "caution": "Some of these results are doubtful; see the notes after them.", "structure": {"cell": {"a": 6.185}, "sites": [["Bi", "4a", 0.3711, 0.3711, 0.3711], ["Ir", "4a", 0.0217, 0.0217, 0.0217], ["S", "4a", 0.6175, 0.6175, 0.6175]], "relaxed_in": "r²SCAN", "starting_structure": "a calculated one from the Materials Project"}, "values": {"lines_allowed_by_symmetry": 14, "strongest_line_cm-1": 135, "strongest_line_percent_of_area": 42, "strongest_line_efficiency_1e-9_per_cm_per_sr": 33000, "total_efficiency_1e-9_per_cm_per_sr": 77000, "lines": [{"frequency_cm-1": 85, "symmetry": "A", "area_percent_of_strongest": 41, "kinetic_energy_and_motion": "Bi 78%, Ir 19%"}, {"frequency_cm-1": 91, "symmetry": "T", "area_percent_of_strongest": "<1", "kinetic_energy_and_motion": "Bi 53%, Ir 43%"}, {"frequency_cm-1": 97, "symmetry": "E", "area_percent_of_strongest": 6, "kinetic_energy_and_motion": "Bi 54%, Ir 45%"}, {"frequency_cm-1": 122, "symmetry": "T", "area_percent_of_strongest": "<1", "kinetic_energy_and_motion": "Bi 81%, Ir 19%"}, {"frequency_cm-1": 135, "symmetry": "A", "area_percent_of_strongest": 100, "kinetic_energy_and_motion": "Ir 80%, Bi 20%"}, {"frequency_cm-1": 139, "symmetry": "T", "area_percent_of_strongest": 3, "kinetic_energy_and_motion": "Ir 91%"}, {"frequency_cm-1": 164, "symmetry": "E", "area_percent_of_strongest": 9, "kinetic_energy_and_motion": "Ir 52%, Bi 45%"}, {"frequency_cm-1": 167, "symmetry": "T", "area_percent_of_strongest": 1, "kinetic_energy_and_motion": "Bi 51%, Ir 47%"}, {"frequency_cm-1": 176, "symmetry": "T", "area_percent_of_strongest": 2, "kinetic_energy_and_motion": "Bi 55%, Ir 44%"}, {"frequency_cm-1": 284, "symmetry": "E", "area_percent_of_strongest": 12, "kinetic_energy_and_motion": "S 96%; stretches Ir–S"}, {"frequency_cm-1": 291, "symmetry": "T", "area_percent_of_strongest": 8, "kinetic_energy_and_motion": "S 91%; stretches Ir–S"}, {"frequency_cm-1": 307, "symmetry": "T", "area_percent_of_strongest": "<1", "kinetic_energy_and_motion": "S 98%; stretches Ir–S"}, {"frequency_cm-1": 311, "symmetry": "A", "area_percent_of_strongest": 53, "kinetic_energy_and_motion": "S 97%"}, {"frequency_cm-1": 329, "symmetry": "T", "area_percent_of_strongest": 2, "kinetic_energy_and_motion": "S 95%"}], "optical_modes_by_where_symmetry_allows_them": {"Raman": "3A + 3E", "Raman and infrared": "8T"}, "mean_electronic_permittivity": 19.4}, "ground_state": {"method": "r²SCAN", "program": "dft", "energy_above_hull_meV_per_atom": 0, "magnetic_order": "none"}, "notes_on_the_results": {"notes": ["In the vibration at 135 cm⁻¹, with the largest move of an atom taken as 0.1 Å, the first-order changes of length include +0.04 Å for Ir–S (2.46 Å long), +0.05 Å for Bi–S (2.64 Å long) and −0.07 Å for Ir–Bi (2.69 Å long).", "With a least direct gap of only 1.33 eV in r²SCAN, the Raman strengths are rough, and in our test a gap of 1.2 eV gave ZnO the wrong strongest line. They grow fast as a gap narrows, so any error in the gap shows in them, and a laser of 2.33 eV that is near the real gap, or above it, gives other strengths, by resonance.", "A separate calculation of its harmonic spectrum, by frozen waves, found no imaginary mode at its own wavevectors."]}, "run_times": {"this_property": ["r²SCAN DFPT Γ-point phonons, permittivity and Born charges with their ground state (12 atoms, 5×5×5 k-mesh, further k-points of its own for the field's response): 46 s on 16 vCPUs (AMD EPYC).", "r²SCAN DFPT Raman tensors and χ⁽²⁾ with their ground state (12 atoms, 4×4×4 k-mesh, further k-points of its own for the field's response): 2.4 min on 16 vCPUs (AMD EPYC).", "Together these used 50 vCPU-minutes."]}}